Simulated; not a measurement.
{"formula": "HgS", "space_group": "P3_221", "property": "point defect", "of": {"defect": "Cl on S's site"}, "method": {"name": "r²SCAN+rVV10 supercell at one k-point, searched from several starting structures in PBEsol, corrected for its size, and set against HSE06's band edges, with the energies of the states that are stable or nearly so from a larger supercell of 144 atoms", "program": "VASP 6.6.1, with our DFT code for the band edges and the permittivity, and pydefect 0.10.1 for the correction", "known_error": "Twenty donors' levels were 0.15 eV from measured ones on average, but the seven deeper than 0.1 eV were 0.4 off and the worst 1.4; formation energies were 0.5 eV off for Schottky and Frenkel pairs, nearly all in halides, and a like calculation of neutral oxygen vacancies was 0.8 eV off; those tests had no larger supercell."}, "notes": ["Charges from +1 to −1 were calculated, in a supercell of 54 atoms whose images lie 12.0 Å apart. There, at one mean-value k-point, away from Γ, VASP relaxed ten defect structures with PBEsol, and then, with r²SCAN+rVV10, the best at each charge that the defect held. A relaxation stops, often at its first step in the second functional, once it is predicted to gain under 4 meV more in the first or 8 meV in the second, and that gain is counted. One that runs out of steps may have up to 50 meV left. The size correction (after Kumagai and Oba) uses a static permittivity of 15 to 21 by axis.", "Only the nearest neighbours are listed, so longer bonds may be left out.", "The remaining notes are on the crystal's structure and ground state.", "The gap in r²SCAN+rVV10 is typically 20 to 30% too narrow, by our tests."], "structure": {"cell": {"a": 4.161, "c": 9.534}, "sites": [["Hg", "3a", 0.2768, 0, "2/3"], ["S", "3b", 0.5076, 0, "1/6"]], "relaxed_in": "r²SCAN+rVV10", "starting_structure": "a measured one from the Crystallography Open Database"}, "values": {"host_band_gap_eV": 2.21, "stable_charges": [1, -1], "transition_levels": [{"charges": "+1/-1", "above_valence_band_eV": 1.73, "below_conduction_band_eV": 0.48}], "formation_energy_with_fermi_level_at_valence_band_top_eV": {"+1": -0.57, "0": 1.55, "-1": 2.9}, "formation_energy_with_fermi_level_in_mid_gap_eV": 0.54, "growth_for_these_energies": {"favours_the_defect": "most", "chemical_potentials_from_elements_at_0_K_eV": {"Cl": -1.48, "S": -0.48}, "in_equilibrium_with": ["elemental Hg", "solid Hg₃S₂Cl₂ from the Materials Project"]}, "capture_of_a_carrier": {"charge_before": -1, "captures": "hole", "zero_phonon_line_eV": 1.34, "relaxation_energy_eV": 0.86, "mean_phonon_energy_meV": 11, "huang_rhys_factor": null, "classical_barrier_to_nonradiative_capture_eV": 0.07, "emission_peak_if_radiative_eV": null, "emission_width_at_300_K_eV": null}}, "ground_state": {"method": "r²SCAN+rVV10", "program": "our DFT code", "energy_above_hull_meV_per_atom": 0, "magnetic_order": "none"}, "notes_on_the_results": {"notes": ["Aligned by the mean electrostatic potential, HSE06's valence-band top lies 0.36 eV below r²SCAN+rVV10's, and its conduction-band bottom 0.20 eV above r²SCAN+rVV10's, whose gap is 1.65 eV with the supercell's settings. These values leave out spin–orbit coupling, which narrows the ground state's gap by 0.02 eV. Unless it is said below, a deep level stays put while those edges move, so its depth changes by that edge's shift.", "With r²SCAN+rVV10, VASP also relaxed the states that are stable or nearly so in a larger supercell, of 144 atoms whose images lie 15.7 Å apart, and corrected them likewise. That changed their energies by +0.09 eV at +1, +0.09 eV at 0 and +0.01 eV at −1. The results include those changes, while the structures, the relaxation that follows a capture and any other state's energy are the first cell's. Counting from the valence-band top, the first cell alone gave (+1/−1) at 1.77 eV.", "The level (+1/−1) takes more than one electron at once (negative U), and there the charge 0 lies 0.39 eV higher.", "At a charge of +1, it has 2 Hg at 2.63 Å, where S had 2 Hg at 2.39 Å. At a charge of −1, it has 6 Hg at 2.77 to 3.34 Å, where S had 3 Hg at 2.39 to 3.11 Å, and lies 0.8 Å off the site, and 2 Hg atoms have moved 0.7 to 0.8 Å off their sites.", "At a charge of −1 the defect can capture a hole from the valence-band top, which frees 1.34 eV. The atoms then move, by 27.9 amu^½ Å in mass-weighted distance, and give 0.86 eV to phonons, so the emission peaks at 0.48 eV. Of that relaxation, 0.11 eV is the correction for the cell's size, mostly for the ions' polarisation beyond it. The motion and its forces are only those within the cell. By the forces that set off that motion, the phonons' mean energy is 11 meV, and so the Huang–Rhys factor is 76. That makes the band 0.23 eV wide at half its height in the cold, and 0.50 eV at 300 K. The two states' parabolas cross 0.07 eV up, which is the classical barrier to capture without light. Any error in HSE06's gap passes into these energies. This capture is at the level (0/−1), 1.34 eV above the valence-band top and 0.87 eV below the conduction-band bottom. That isn't among the levels above, since the state at a charge of 0 misses being stable by 0.39 eV where it comes nearest. In that state, with one unpaired electron and 35% of the atoms' spin on two Hg and two S, it has 4 Hg at 2.67 to 3.20 Å, where S had 4 Hg at 2.39 to 3.11 Å. Stiff modes rule the phonons' mean energy, and far softer ones the atoms' motion, so that Huang–Rhys factor can't be trusted. By these energies so much of what the capture frees goes to phonons that it would hardly give light, so its peak and width are only for information. In our tests in GaN, this method's emission peaks were 0.15 to 0.9 eV too low.", "Cl₂ is taken as no richer than at 1000 K and 1 bar, and all else is at 0 K. With the Fermi level less than 0.57 eV above the valence-band top its energy is below zero, so it would form until it had pushed the Fermi level back."]}, "run_times": {"this_property": ["Our DFT code, r²SCAN single point, 2 runs (6 atoms): 6 s (72 k-points) and 11 s (300 k-points) on 4 vCPUs (AMD EPYC).", "Our DFT code, r²SCAN single point with band energies, 4 runs (6 atoms): from 6 s (72 k-points, bands at 12 k-points) to 11 s (72 k-points, bands at 69 k-points) on 4 vCPUs (AMD EPYC), summing to 30 s.", "Our DFT code, HSE06 single point with band energies (6 atoms, 72 k-points, bands at 2 k-points): 20 s on 16 vCPUs (AMD EPYC).", "Our DFT code, r²SCAN DFPT Γ-point phonons, permittivity and Born charges with their ground state (6 atoms, 144 k-points, further k-points of its own for the field's response): 19 s on 16 vCPUs (AMD EPYC).", "pydefect, finite-size charge corrections, 12 runs: 2 s each on 4 vCPUs, summing to 24 s.", "Its runs, timed or not, include those on the perfect crystal, and any on an element, but not those behind its hull of competing phases."]}}